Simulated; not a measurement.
{"material": "MoSi₂N₄ on Bi₂Te₂Se", "family": "stacked monolayers of unlike semiconductors", "design": {"first": "Bi2Te2Se", "second": "MoSi2N4"}, "what": "The band offsets of one monolayer on another. The barrier for an electron is the second sheet's conduction edge less the first's, and for a hole the first's valence edge less the second's. Where a sheet's two faces are of different elements, the one named last faces the other sheet. A polar sheet's free structure may be given either way up. No sheet's stability was tested. Structures are Cartesian, in Å.", "method": "The programs are VASP 6.6.1 (our patched build r9) and our DFT code, both without spin polarisation. Each free sheet is relaxed in r²SCAN+rVV10 in VASP, within its structure type, after a rough relaxation in PBEsol. Its band edges against the vacuum are from HSE06 in VASP, plus a shift by spin–orbit coupling. Its r²SCAN edges, which are given for comparison, are also VASP's, without the coupling. For Bi₂Te₂Se, the spin–orbit shift is the difference between HSE06's bands with and without the coupling, in our DFT code. That sheet's bands are then interpolated onto a finer k-mesh, with the help of r²SCAN's bands with the coupling, also from our DFT code. For MoSi₂N₄, the spin–orbit shift is from r²SCAN in VASP. A slightly strained common cell gives the spacing, the binding and the dipole that joining makes, which is added to the offsets. The stack is relaxed in r²SCAN+rVV10 in VASP, with no dipole correction. Its binding and dipole are from single points in r²SCAN+rVV10 in our DFT code, with a dipole correction and without spin–orbit coupling. The common cell stands for a twisted or incommensurate stack, on which the spacing and binding depend. The sheets' mixing of states and screening of each other are left out, as are excitons, and an alloy is one ordered cell. The check against measurements used only VASP, with spin–orbit shifts from r²SCAN, so the steps in our DFT code are untested against measurement.", "check_against_measurements": {"summary": "No barrier for electrons was scored against a measurement in this family. Five between dichalcogenides of Mo, W or Pt were missed by 0.07 eV on average (Baranowski 2017, Li 2021, Catanzaro 2023, Zhao 2024, Zhang 2025). The one that was found for another sheet, from MoS₂ into BN, is converted from two measurements for holes that disagree (Xing 2020, Huberich 2026), and the calculation is 1.3 eV under their mean. The barrier for holes failed its check, mostly through doubtful measurements that it missed by up to 2.8 eV, as from WSe₂ into SnS₂ (Zribi 2019). It was 0.4 to 0.5 eV too small into BN from three dichalcogenides (Ulstrup 2019, Sushko 2020, Magorrian 2022), and 0.4 too large from MoSe₂ into PbI₂ (Xiao 2020). From WS₂ into GaS it is 0.97 eV, against 0.58 for stoichiometric GaS and 0.92 for a sulphur-poor film (Lu 2021). The least change below is a guess from those misses. No binding energy was checked.", "properties": {"barrier for electrons": {"bar": "unchecked", "least_change_taken_as_resolved": "0.6 eV"}}, "failed": {"barrier for holes": "an error in a change of 1.12 eV, against a bar of 0.35 and 1.07 for predicting no change, mostly through three doubtful measurements among nine"}}, "first": {"name": "Bi2Te2Se", "formula": "Bi2Te2Se", "structure_type": "five planes, like Bi₂Te₃", "edges_against_the_facing_vacuum_eV": {"r2SCAN": {"valence": -5.644, "conduction": -4.463}, "HSE06": {"valence": -5.813, "conduction": -4.451}, "HSE06_with_spin_orbit_shift": {"valence": -5.609, "conduction": -5.103}}, "edges_in_this_cell's_zone": ["0.14 Å⁻¹ from Γ", "Γ"], "gap_eV": 0.506, "least_direct_gap_eV": 0.747, "vacuum_rise_from_far_to_facing_side_eV": 0.0, "before_relaxing": {"symbols": ["Te", "Bi", "Se", "Bi", "Te"], "cell": [[4.5, 0.0, 0.0], [-2.25, 3.897114, 0.0], [0.0, 0.0, 19.19308]], "positions": [[0.0, 0.0, 7.0], [0.0, 2.598076, 8.5], [2.25, 1.299038, 9.59654], [0.0, 0.0, 10.69308], [0.0, 2.598076, 12.19308]]}, "relaxed": {"symbols": ["Te", "Bi", "Se", "Bi", "Te"], "cell": [[4.287766, 0.0, 0.0], [-2.143883, 3.713314, 0.0], [0.0, 0.0, 21.246226]], "positions": [[0.0, 0.0, 7.0], [0.0, 2.475543, 8.760946], [2.143883, 1.237771, 10.623113], [-0.0, 0.0, 12.48528], [0.0, 2.475543, 14.246226]]}}, "second": {"name": "MoSi2N4", "formula": "MoSi2N4", "structure_type": "seven planes, like MoSi₂N₄", "edges_against_the_facing_vacuum_eV": {"r2SCAN": {"valence": -5.444, "conduction": -3.516}, "HSE06": {"valence": -5.892, "conduction": -3.493}, "HSE06_with_spin_orbit_shift": {"valence": -5.893, "conduction": -3.497}}, "edges_in_this_cell's_zone": ["Γ", "K"], "gap_eV": 2.396, "least_direct_gap_eV": 2.538, "vacuum_rise_from_far_to_facing_side_eV": -0.0, "before_relaxing": {"symbols": ["N", "Si", "N", "Mo", "N", "Si", "N"], "cell": [[2.9484, 0.0, 0.0], [-1.4742, 2.553389, 0.0], [0.0, 0.0, 21.283563]], "positions": [[1.4742, 0.85113, 7.0], [0.0, 1.70226, 7.643982], [0.0, 1.70226, 9.463982], [0.0, 0.0, 10.641782], [0.0, 1.70226, 11.819581], [0.0, 1.70226, 13.639581], [1.4742, 0.85113, 14.283563]]}, "relaxed": {"symbols": ["N", "Si", "N", "Mo", "N", "Si", "N"], "cell": [[2.891217, 0.0, 0.0], [-1.445609, 2.503867, 0.0], [0.0, 0.0, 20.957404]], "positions": [[1.445609, 0.834622, 7.0], [0.0, 1.669245, 7.495911], [0.0, 1.669245, 9.231317], [0.0, -0.0, 10.478702], [0.0, 1.669245, 11.726088], [0.0, 1.669245, 13.461494], [1.445609, 0.834622, 13.957404]]}}, "alignment": "type I, with both carriers lowest in Bi₂Te₂Se", "barriers_from_first_into_second_eV": {"electron": 1.466, "hole": 0.424}, "stack": {"principal_strains": [[0.0057, 0.0057], [-0.0056, -0.0056]], "spacing_A": 3.523, "rigid_binding_meV_per_A2": 15.26, "rise_of_second_sheet_by_the_dipole_eV": -0.14, "before_relaxing": {"symbols": ["Te", "Bi", "Se", "Bi", "Te", "Te", "Bi", "Se", "Bi", "Te", "Te", "Bi", "Se", "Bi", "Te", "Te", "Bi", "Se", "Bi", "Te", "N", "Si", "N", "Mo", "N", "Si", "N", "N", "Si", "N", "Mo", "N", "Si", "N", "N", "Si", "N", "Mo", "N", "Si", "N", "N", "Si", "N", "Mo", "N", "Si", "N", "N", "Si", "N", "Mo", "N", "Si", "N", "N", "Si", "N", "Mo", "N", "Si", "N", "N", "Si", "N", "Mo", "N", "Si", "N", "N", "Si", "N", "Mo", "N", "Si", "N", "N", "Si", "N", "Mo", "N", "Si", "N"], "cell": [[8.624731, 0.0, 0.0], [-4.312365, 7.469235, 0.0], [0.0, 0.0, 31.48863]], "positions": [[0.0, 0.0, 7.0], [0.0, 2.489745, 8.760946], [2.156183, 1.244872, 10.623113], [0.0, 0.0, 12.48528], [0.0, 2.489745, 14.246226], [-2.156182, 3.734618, 7.0], [-2.156182, 6.224363, 8.760946], [1e-06, 4.97949, 10.623113], [-2.156182, 3.734618, 12.48528], [-2.156182, 6.224363, 14.246226], [4.312365, 0.0, 7.0], [4.312366, 2.489745, 8.760946], [6.468548, 1.244872, 10.623113], [4.312365, 0.0, 12.48528], [4.312366, 2.489745, 14.246226], [2.156183, 3.734618, 7.0], [2.156183, 6.224363, 8.760946], [4.312366, 4.97949, 10.623113], [2.156183, 3.734618, 12.48528], [2.156183, 6.224363, 14.246226], [6.05982, 3.48966, 24.48863], [-1.127455, 4.319575, 23.992719], [-1.127455, 4.319575, 22.257313], [-2.56491, 5.14949, 21.009928], [-1.127455, 4.319575, 19.762542], [-1.127455, 4.319575, 18.027136], [6.05982, 3.48966, 17.531226], [0.31, 3.48966, 24.48863], [1.747456, 4.319575, 23.992719], [1.747456, 4.319575, 22.257313], [0.310001, 5.14949, 21.009928], [1.747456, 4.319575, 19.762542], [1.747456, 4.319575, 18.027136], [0.31, 3.48966, 17.531226], [3.18491, 3.48966, 24.48863], [4.622366, 4.319575, 23.992719], [4.622366, 4.319575, 22.257313], [3.184911, 5.14949, 21.009928], [4.622366, 4.319575, 19.762542], [4.622366, 4.319575, 18.027136], [3.18491, 3.48966, 17.531226], [7.497275, 0.999915, 24.48863], [0.31, 1.82983, 23.992719], [0.31, 1.82983, 22.257313], [-1.127455, 2.659745, 21.009928], [0.31, 1.82983, 19.762542], [0.31, 1.82983, 18.027136], [7.497275, 0.999915, 17.531226], [1.747455, 0.999915, 24.48863], [3.184911, 1.82983, 23.992719], [3.184911, 1.82983, 22.257313], [1.747455, 2.659745, 21.009928], [3.184911, 1.82983, 19.762542], [3.184911, 1.82983, 18.027136], [1.747455, 0.999915, 17.531226], [4.622365, 0.999915, 24.48863], [6.059821, 1.82983, 23.992719], [6.059821, 1.82983, 22.257313], [4.622366, 2.659745, 21.009928], [6.059821, 1.82983, 19.762542], [6.059821, 1.82983, 18.027136], [4.622365, 0.999915, 17.531226], [4.622366, 5.979405, 24.48863], [-2.564909, 6.80932, 23.992719], [-2.564909, 6.80932, 22.257313], [0.31, 0.17, 21.009928], [-2.564909, 6.80932, 19.762542], [-2.564909, 6.80932, 18.027136], [4.622366, 5.979405, 17.531226], [-1.127455, 5.979405, 24.48863], [0.310001, 6.80932, 23.992719], [0.310001, 6.80932, 22.257313], [3.18491, 0.17, 21.009928], [0.310001, 6.80932, 19.762542], [0.310001, 6.80932, 18.027136], [-1.127455, 5.979405, 17.531226], [1.747455, 5.979405, 24.48863], [3.184911, 6.80932, 23.992719], [3.184911, 6.80932, 22.257313], [6.059821, 0.17, 21.009928], [3.184911, 6.80932, 19.762542], [3.184911, 6.80932, 18.027136], [1.747455, 5.979405, 17.531226]]}, "relaxed": {"symbols": ["Te", "Bi", "Se", "Bi", "Te", "Te", "Bi", "Se", "Bi", "Te", "Te", "Bi", "Se", "Bi", "Te", "Te", "Bi", "Se", "Bi", "Te", "N", "Si", "N", "Mo", "N", "Si", "N", "N", "Si", "N", "Mo", "N", "Si", "N", "N", "Si", "N", "Mo", "N", "Si", "N", "N", "Si", "N", "Mo", "N", "Si", "N", "N", "Si", "N", "Mo", "N", "Si", "N", "N", "Si", "N", "Mo", "N", "Si", "N", "N", "Si", "N", "Mo", "N", "Si", "N", "N", "Si", "N", "Mo", "N", "Si", "N", "N", "Si", "N", "Mo", "N", "Si", "N"], "cell": [[8.624731, 0.0, 0.0], [-4.312365, 7.469235, 0.0], [0.0, 0.0, 31.723749]], "positions": [[-4.2e-05, -8.2e-05, 7.000096], [-3.6e-05, 2.489748, 8.753595], [2.156879, 1.245235, 10.614929], [-0.000151, -0.000144, 12.477338], [-0.000172, 2.487099, 14.232358], [-2.156161, 3.734579, 7.0], [-2.156146, 6.224226, 8.753601], [-0.000161, 4.979338, 10.615427], [-2.157062, 3.734025, 12.476494], [-2.158491, 6.225484, 14.232386], [4.312342, -0.000234, 7.000004], [4.31231, 2.489594, 8.754422], [6.467738, 1.245387, 10.615107], [4.312445, 0.00086, 12.476595], [4.312471, 2.489722, 14.232966], [2.156015, 3.734637, 7.000007], [2.15603, 6.224199, 8.753407], [4.312438, 4.978455, 10.615108], [2.156983, 3.734152, 12.476616], [2.158292, 6.225568, 14.230798], [6.059824, 3.489896, 24.723647], [-1.127368, 4.319701, 24.222565], [-1.127598, 4.319394, 22.489168], [-2.565079, 5.149347, 21.238137], [-1.127813, 4.319173, 19.98797], [-1.127292, 4.319612, 18.255577], [6.060513, 3.490322, 17.75191], [0.309992, 3.489885, 24.72371], [1.747531, 4.319702, 24.22258], [1.747391, 4.319401, 22.489254], [0.309845, 5.149281, 21.238695], [1.747683, 4.319066, 19.98898], [1.74757, 4.319683, 18.257274], [0.310672, 3.491601, 17.758203], [3.184934, 3.489894, 24.723652], [4.622445, 4.31967, 24.222547], [4.622306, 4.319381, 22.489088], [3.184952, 5.149308, 21.238386], [4.622491, 4.319266, 19.986634], [4.622461, 4.319696, 18.253244], [3.183847, 3.490847, 17.754413], [7.49728, 1.000159, 24.723594], [0.310066, 1.829955, 24.222511], [0.309896, 1.829677, 22.489039], [-1.127555, 2.659474, 21.238144], [0.30996, 1.829494, 19.986372], [0.30999, 1.830171, 18.252781], [7.496895, 0.999579, 17.752553], [1.747463, 1.000156, 24.723641], [3.184978, 1.829945, 24.222543], [3.184868, 1.829711, 22.489062], [1.74734, 2.659404, 21.238237], [3.184972, 1.829658, 19.986545], [3.185146, 1.830036, 18.253056], [1.747788, 1.000314, 17.751349], [4.622377, 1.00017, 24.723654], [6.059877, 1.829961, 24.222548], [6.059707, 1.829728, 22.489076], [4.622286, 2.65956, 21.238033], [6.059792, 1.829859, 19.986622], [6.059835, 1.829986, 18.253209], [4.622644, 0.998646, 17.754244], [4.622376, 5.979631, 24.7236], [-2.564831, 6.809425, 24.22252], [-2.565011, 6.809156, 22.489045], [0.309974, 0.169864, 21.238021], [-2.56504, 6.809154, 19.98635], [-2.564681, 6.809321, 18.25275], [4.621673, 5.979486, 17.752588], [-1.127462, 5.979637, 24.723717], [0.310084, 6.809436, 24.222581], [0.309901, 6.809217, 22.489231], [3.184678, 0.169891, 21.238243], [0.309852, 6.809542, 19.988963], [0.310192, 6.809468, 18.257212], [-1.12554, 5.979174, 17.758224], [1.747448, 5.97963, 24.723749], [3.184966, 6.809426, 24.222515], [3.184826, 6.809178, 22.489117], [6.059793, 0.169941, 21.238393], [3.185225, 6.809309, 19.987556], [3.184967, 6.809312, 18.254829], [1.746631, 5.979101, 17.763183]]}}, "run_times": ["HSE06 bands of a free sheet in our DFT code, on 12×12 k-points (5 atoms): 20 s on 16 vCPUs (Intel Xeon).", "HSE06 bands of a free sheet with spin–orbit coupling in our DFT code, on 12×12 k-points (5 atoms): 940 s on 16 vCPUs (Intel Xeon).", "r²SCAN bands of a free sheet with spin–orbit coupling in our DFT code, on 24×24 k-points (5 atoms): 44 s on 16 vCPUs (AMD EPYC).", "single point in r²SCAN+rVV10, in our DFT code, 3 runs (20 to 83 atoms): 54 to 146 s each on 8 vCPUs (Intel Xeon)."]}